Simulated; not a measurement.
{"formula": "YMgCu2Si2", "space_group": "P-3m1", "property": "plasma frequency and Fermi velocity", "method": {"name": "r²SCAN", "program": "The DFT code and BoltzTraP2 26.3.1", "known_error": "In our tests on 28 metals, its plasma frequencies missed the measured ones by 13% in the median and were mostly too high, most of all in the magnets Fe and FeSn, at 1.7 and 2.6 times the measured."}, "notes": ["BoltzTraP2 interpolated the bands from 264 irreducible k-points. The sums over the Fermi surface are at 300 K, without spin–orbit coupling. The plasma frequency is Drude's, unscreened. All electrons are taken to have one mean free path λ, which isn't calculated. Correlations that make electrons heavier are left out."], "values": {"plasma_frequency_eV": 5.01, "rms_fermi_velocity_1e5_m_per_s": 6.75, "resistivity_times_mean_free_path_1e-16_ohm_m2": 14.2, "lowest_plasma_frequency_eV": 4.79, "highest_plasma_frequency_eV": 5.41, "resistivity_times_mean_free_path_along_best_axis_1e-16_ohm_m2": 12.3, "resistivity_times_mean_free_path_along_worst_axis_1e-16_ohm_m2": 15.4}, "structure": {"cell": {"a": 4.094, "c": 6.789}, "sites": [["Y", "1a", 0, 0, 0], ["Mg", "1b", 0, 0, 0.5], ["Cu", "2d", "1/3", "2/3", 0.3073], ["Si", "2d", "1/3", "2/3", 0.732]], "relaxed_in": "r²SCAN", "starting_structure": "a calculated one from the Alexandria database"}, "ground_state": {"method": "r²SCAN", "program": "dft", "energy_above_hull_meV_per_atom": 48, "magnetic_order": "none"}, "notes_on_the_results": {"notes": ["The plasma frequency is 4.79 eV in the ab plane and 5.41 along c, with a root mean square of 5.01. On their own k-mesh, these sums have 0.35 states per eV and atom at the Fermi level.", "The resistivity times λ is 15.4 × 10⁻¹⁶ Ω m² in the ab plane and 12.3 along c, with a harmonic mean of 14.2."]}, "run_times": {"this_property": ["r²SCAN single point with band energies, 3 runs (6 atoms, 576 k-points): from 9 s (bands at 94 k-points) to 14 s (bands at 320 k-points) on 4 vCPUs (AMD EPYC), summing to 36 s.", "BoltzTraP2, band interpolation and Boltzmann transport, 2 runs (6 atoms, 5 bands): 10 s (94 irreducible k-points) and 13 s (264 irreducible k-points) on 4 vCPUs (AMD EPYC).", "Together these used 3.9 vCPU-minutes."]}}